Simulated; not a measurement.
{"formula": "UAsTe", "space_group": "P4/nmm", "property": "optical response and colour of a metal", "method": {"name": "r²SCAN+rVV10", "program": "dft", "known_error": "In our tests on 21 metals, its reflectance near 633 nm missed the measured one by 4 percentage points in the median, but by 19 to 28 in copper, TiN and AuAl₂, and in an earlier test by 38 in VN."}, "notes": ["The spectrum is that of independent particles, without local fields or spin–orbit coupling. The free electrons' damping isn't calculated, but taken as 0.1 eV. The transitions between bands are smeared by 0.1 eV, and their lifetimes, which would smooth peaks and dips, are left out.", "A reflectance is a flat surface's at normal incidence, and the colour is that of its mirror reflection in daylight. They and ε are means over polarisations. The film is free-standing and has that mean ε, and the sunlight is AM1.5G. The sphere is far smaller than the wavelength, and a value for a range is a mean over photon energy. The dip is the lowest clear local minimum from 390 to 750 nm, and its place is only rough.", "The lowest plasmon is taken as the first energy at which ε₁ rises through zero with an ε₂ under 2, or under 5 if that zero is sharp. The strongest peak of energy loss can lie far higher. Over 8 eV ε₁ often grazes zero, so the plasmon can be many eV wide, and another zero could have counted. Its energy hasn't been tested against measurement.", "The remaining notes are on the crystal's structure and ground state.", "A real form can lie above another if it is made at high pressure or temperature. DFT can also misrank two forms, as r²SCAN puts rutile above anatase, and hcp Co above bcc.", "A partly filled 5f shell has several states in r²SCAN, and a calculation can end in one that is up to 0.1 eV per atom above the lowest, with another gap and another ranking of the magnetic orders. In our tests, r²SCAN's volumes for metals with moments on uranium ran from 4% too small to 7% too large.", "DFT can miss strong correlation in the 5f bands of uranium, so the real states at the Fermi level may be quite different.", "r²SCAN+rVV10 can give a metal moments that are too large, or that the real one lacks, and can choose the wrong order."], "caution": "The crystal's structure or ground state is in some doubt; see the notes after the results.", "values": {"unscreened_plasma_energy_of_free_electrons_eV": 3.58, "least_unscreened_plasma_energy_over_polarisations_eV": 0.62, "polarisation_of_plasmon_and_onset": "across c", "lowest_plasmon_eV": 16.8, "interband_onset_eV": null, "reflectance_percent": {"450 nm": 36, "550 nm": 34, "633 nm": 35, "650 nm": 36}, "permittivity_at_633_nm": {"ε1": 5.4, "ε2": 7.4}, "dip_in_reflectance": {"wavelength_nm": 570, "reflectance_percent": 33}, "interband_ε2": {"0.5 eV": 26, "0.75 eV": 21, "1 eV": 25, "1.25 eV": 15, "1.5 eV": 9.7, "2 eV": 7.2, "3 eV": 11, "5 eV": 9.7}, "colour_CIELAB": {"L*": 65, "a*": 2, "b*": -3, "C*": 3}, "sunlight_absorbed_by_an_opaque_piece_percent": 54, "daylight_through_a_10_nm_film_percent": 45, "width_of_hyperbolic_range_eV": 0.0, "absorption_of_a_small_sphere_in_water_um2_per_um3": {"400 to 700 nm": 13, "700 to 1350 nm": 7.3}, "mean_interband_ε2_from_800_to_2500_nm": 19}, "structure": {"origin_choice": 2, "cell": {"a": 4.129, "c": 9.07}, "sites": [["U", "2c", 0.25, 0.25, 0.2474], ["As", "2a", 0.75, 0.25, 0], ["Te", "2c", 0.25, 0.25, 0.6263]], "relaxed_in": "r²SCAN+rVV10", "starting_structure": "a measured one from the Crystallography Open Database"}, "ground_state": {"method": "r²SCAN+rVV10", "program": "dft", "energy_above_hull_meV_per_atom": 9, "magnetic_order": "ferromagnetic", "kind_of_order_is_decided_in_this_method": false}, "notes_on_the_results": {"notes": ["The free electrons' plasma energy is 3.58 eV (4.4 across c and 0.6 along c). The plasmon is given for light polarised across c, where the crystal conducts best. That polarisation's ε₁ first rises through zero at 1.87 eV, but with an ε₂ of 7.4 that is too damped to count as a plasmon. The lowest zero that is sharp, or has little loss, is the plasmon at 16.80 eV.", "Up to 8 eV, the mean ε₂ of the transitions between bands has a local peak of 14 at 4.3 eV. For light polarised across c, the ε₂ of the transitions between bands is already over 1 at 0.3 eV, the lowest energy that is looked at, so no onset is given. A clear window, in which it stays under 1 just above the plasmon, is looked for only where the plasmon lies under 5 eV.", "At 633 nm, depending on the polarisation, it reflects 34% across c and 37% along c, a contrast of 3 points.", "Between 0.5 and 5 eV, a small sphere of it in water absorbs with its most prominent peak at 1.76 eV, where its cross-section for each volume is 17 μm² per μm³ and ε is −1.9 + 7.7i for the polarisation that absorbs most. By 5 eV that cross-section has risen further, to 44. The sphere's plasmon needs ε₁ near −3.5 and a small ε₂.", "From 0.3 eV, the lowest energy that is looked at, to 1.86 eV, ε₁ is negative for one polarisation and positive for another, and that is the widest of several such stretches. But to count as hyperbolic it has to be larger in size than ε₂ in both, and no such range is 0.05 eV wide. Within that stretch it comes nearest at 0.30 eV, where ε is −168 + 100i across c and 23 + 28i along c.", "These are the figures of the magnetic order that is given, and can change much with that order. The plasma energy and colour can be far off if the moments are false. Correlation, which makes the electrons of a narrow f band heavier, is left out, so the real plasma energies are probably lower. r²SCAN+rVV10 misplaces the f levels of uranium, so the transitions from or to them are unreliable.", "The remaining notes are on the crystal's structure and ground state.", "The crystal lies 9 meV per atom above another structure of this formula, a measured one (COD 9008359) in space group I4/mmm.", "The ground state's moments on uranium are the spins alone, without the orbital moments that spin–orbit coupling brings. The real moments on uranium, and their order, may be quite different, and in many such metals they vanish.", "The magnetic order is undecided, since the lowest states are too close to rank with confidence."]}, "run_times": {"this_property": ["r²SCAN+rVV10 single point with independent-particle optics (6 atoms, 576 k-points, 68 empty bands, spin-polarised): 30 min on 4 vCPUs (AMD EPYC)."]}}